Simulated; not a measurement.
{"formula": "Mn3Si2Te6", "space_group": "P-31c", "property": "relaxed structure and formation energy", "method": {"name": "r²SCAN+rVV10", "program": "dft", "known_error": "On compounds with a large volume per atom in our tests, it missed measured formation enthalpies by 0.06 eV per atom and volumes by 1.7% on average. Its competing phases and elements may have used one too. Put on one zero, their energies agreed within 0.13 meV per atom in nine of ten, but about one magnetic run in fifty ended in another state."}, "notes": ["A learned potential took the relaxation's first steps, and DFT finished it. No distortion of lower symmetry was looked for, except any that an order of spins or orbitals brings, so the crystal may be unstable against one.", "The values with spin–orbit coupling rest on a further run, with no atom moved and the spins started along c. All the others leave it out.", "The hull is built from a list of measured and predicted phases of these elements, in the same method. Most of those were relaxed by a learned potential and then loosely by DFT, which in a few left the potential's cell as it was.", "In our tests the cohesive energies of 22 transition metals missed by 0.4 eV per atom on average, and a compound carries its elements' errors in proportion.", "A label such as Mn1 counts that element's sites, in the structure's order.", "Without a U, the gap in r²SCAN+rVV10 of a compound with moments on an open d shell can be several times too narrow.", "With spin–orbit coupling a gap in r²SCAN+rVV10 is usually too narrow, so it needn't be nearer the real one than the gap without.", "r²SCAN+rVV10 can choose the wrong magnetic order, or give one to a crystal that really has none."], "caution": "Some of these results are doubtful; see the notes after them.", "values": {"formation_energy_eV_per_atom": -0.352, "energy_above_hull_meV_per_atom": 3, "cohesive_energy_eV_per_atom": 3.54, "band_gap_eV": 0.61, "gap_is_direct": false, "least_direct_gap_eV": 0.99, "density_g_per_cm3": 5.44, "volume_Å3_per_atom": 27.35, "magnetic_order": "ferrimagnetic", "kind_of_order_is_decided_in_this_method": true, "net_moment_μB_per_formula_unit": 5.0, "formation_energy_with_spin_orbit_eV_per_atom": -0.343, "band_gap_with_spin_orbit_eV": 0.43, "dimensions_of_bonding": 3, "is_polar": false, "nearest_neighbours_Å": {"Si–Si": 2.32, "Si–Te": 2.51, "Mn–Te": 2.88}, "neighbours": {"Mn1": "6 Te at 2.88 Å [MnTe₆ octahedron, angles 88 to 94°]", "Mn2": "6 Te (3 at 2.92 and 3 at 2.93 Å) [MnTe₆ octahedron, angles 85 to 96°]", "Si": "1 Si at 2.32 Å and 3 Te at 2.51 Å [SiTe₃, with angles of 114°]", "Te": "1 Si at 2.51 Å and 3 Mn (1 at 2.88, 1 at 2.92 and 1 at 2.93 Å)"}, "shortest_distances_of_other_pairs_Å": {"Mn–Mn": 3.49}, "lowest_mixture_of_other_formulas": [{"formula": "MnSiTe3", "space_group": "R-3", "share_of_atoms": 0.682, "formation_energy_eV_per_atom": -0.293, "structure_is_by_analogy": true}, {"formula": "MnTe", "space_group": "P4/nmm", "share_of_atoms": 0.273, "formation_energy_eV_per_atom": -0.568, "structure_is_from": "our own calculations"}, {"formula": "Si", "share_of_atoms": 0.045}], "energy_above_that_mixture_meV_per_atom": 3}, "structure": {"cell": {"a": 7.026, "c": 14.075}, "sites": [["Mn", "2c", "1/3", "2/3", 0.25], ["Mn", "4f", "1/3", "2/3", 0.0018], ["Si", "4e", 0, 0, 0.0824], ["Te", "12i", 0.0024, 0.347, 0.6281]], "relaxed_in": "r²SCAN+rVV10", "before_relaxation": {"source": "a calculated one from the Open Quantum Materials Database", "space_group": "P-31c", "cell": {"a": 7.031, "c": 14.218}, "sites": [["Mn", "2c", "1/3", "2/3", 0.25], ["Mn", "4f", "1/3", "2/3", 0.0014], ["Si", "4e", 0, 0, 0.0822], ["Te", "12i", 0.0015, 0.3507, 0.6271]]}}, "notes_on_the_results": {"notes": ["Through its 6 Te, Mn1 shares faces with 2 Mn, and corners with 6 Mn (Mn–Te–Mn 136°) and 6 Si. Through its 6 Te, Mn2 shares a face with 1 Mn, edges with 3 Mn, and corners with 3 Mn (Mn–Te–Mn 136°) and 6 Si. Through its 3 Te, Si shares corners with 9 Mn.", "The formation energy is relative to antiferromagnetic δ-Mn (lower in r²SCAN+rVV10 than its usual form), diamond Si and trigonal Te.", "The MnTe in the mixture lies 12 meV per atom below its usual form, which is in space group P6_3/mmc (COD 1537607).", "No other structure of this formula was found to lie lower.", "In rougher runs, whose k-points may differ, another magnetic order lies only 3.4 meV per Mn above the one that is given, and has a gap in r²SCAN+rVV10 that is about 0.4 eV wider.", "The band gap runs from the top of the valence bands at Γ in the majority spin to the bottom of the conduction bands at a point near k = (0.67, −0.33, 0.08) in the other. The least direct gap within one spin lies at a point near k = (0.33, 0.33, 0.33). Here k is in the reciprocal axes of the conventional cell.", "Its band edges weren't searched for again with spin–orbit coupling, so its gap with that may be too wide."]}, "run_times": {"relaxation_and_ground_state": ["The learned potential PET-OMat, first guess at the structure, which DFT may not use (22 atoms): 11 s on 4 vCPUs (AMD EPYC).", "r²SCAN+rVV10 single point, 24 runs (spin-polarised): from 15 s (22 atoms, 32 k-points) to 79 s (44 atoms, 54 k-points) on 16 vCPUs, summing to 14 min.", "r²SCAN+rVV10 relaxation, 3 runs (spin-polarised, 6 steps): from 21 s (22 atoms, 32 k-points) to 56 s (44 atoms, 8 k-points) on 16 vCPUs (AMD EPYC), summing to 1.8 min.", "r²SCAN+rVV10 single point with band energies, 3 runs (22 atoms, spin-polarised): from 32 s (32 k-points, bands at 12 k-points) to 87 s (108 k-points, bands at 37 k-points) on 16 vCPUs, summing to 2.9 min.", "r²SCAN+rVV10+SOC single point with band energies (22 atoms, 32 k-points, bands at 12 k-points): 5.2 min on 16 vCPUs (AMD EPYC).", "Together these used 6.3 vCPU-hours."]}}